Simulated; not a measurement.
{"formula": "Ta3W", "space_group": "Cmmm", "property": "orbital make-up of the electronic states", "method": {"name": "r²SCAN, with Löwdin's projections of the states", "program": "our DFT code", "known_error": "In our tests on 61 crystals, our DFT code and VASP agreed within 0.05 eV on a centre and 1 point on a share nine times in ten, but another choice of orbitals often changes a share by 10 to 60% of itself, and typically moves a centre by 0.1 eV, or by 0.3 for an early metal's d and 0.7 for a metal's p."}, "notes": ["Our DFT code projects the states on free atoms' orbitals, made orthogonal by Löwdin's method, and our own script averages over energy, so counts and shares are approximate.", "A shell's centre is the mean energy of the middle 80% of its filled states, over all its element's atoms, and its marks are the means around their 10% and 90% points. Its count includes its share of the bonds, so a formally empty shell has one too.", "Energies are from the Fermi level, and states are counted down to −17 eV. A shell may have gaps between its marks, so its centre is a mean and needn't be a level. Weight in a distant band can pull a mark far out, and the centre too.", "Densities of states are of both spins, and are converged to about 5%, except beside narrow peaks and in dips. Those at the Fermi level are averaged over about 0.1 eV, so beside a steep edge they take in its tail.", "The rest of the states lies in shells that aren't named, such as most elements' outer s, or in no orbital, as between the atoms. Most metals' empty p shells aren't projected on, so their neighbours' counts and shares take in part of that weight.", "These states are calculated without spin–orbit coupling, which would split Ta 5d and W 5d."], "caution": "The crystal's structure or ground state is in some doubt; see the notes after the results.", "structure": {"cell": {"a": 3.248, "b": 4.663, "c": 9.199}, "sites": [["Ta", "2a", 0, 0, 0], ["Ta", "4l", 0, 0.5, 0.2578], ["W", "2d", 0, 0, 0.5]], "relaxed_in": "r²SCAN", "starting_structure": "a calculated one from the Alexandria database"}, "values": {"filled_shells": {"Ta 5d": {"electrons_per_atom": 4.0, "centre_eV": -1.82, "lower_mark_eV": -4.0, "upper_mark_eV": -0.3}, "W 5d": {"electrons_per_atom": 5.0, "centre_eV": -2.25, "lower_mark_eV": -4.3, "upper_mark_eV": -0.6}}, "states_at_the_fermi_level_per_eV_per_atom": 0.98, "mean_states_per_eV_per_atom_in_ranges_from_the_fermi_level": {"−1.5 to 0 eV": 1.35, "−0.3 to 0 eV": 1.21, "0 to 0.3 eV": 0.86, "0 to 1.5 eV": 0.49}, "shares_at_the_fermi_level_percent": {"Ta 5d": 69, "W 5d": 16, "the rest": 14}, "states_at_the_fermi_level_per_eV_per_atom_of_its_element": {"Ta 5d": 0.91, "W 5d": 0.64}}, "ground_state": {"method": "r²SCAN", "program": "our DFT code", "energy_above_hull_meV_per_atom": 39, "magnetic_order": "none"}, "notes_on_the_results": {"notes": ["Within 1.5 eV of the Fermi level the density of states, per eV and atom and averaged over about 0.1 eV, is highest (1.50) at −0.50 eV. It stays above half of that from −2.28 to +0.28 eV, which reaches beyond those 1.5 eV. Within 1.5 eV of the Fermi level it is lowest (0.30) at +0.90 eV.", "The remaining notes are on the crystal's structure and ground state.", "The crystal lies 39 meV per atom above another structure of this formula, one from Alexandria in space group Immm."]}, "run_times": {"this_property": ["Our DFT code, r²SCAN single point with density of states (4 atoms, 676 k-points, 4,375-point k-mesh for the density of states): 30 s on 4 vCPUs (AMD EPYC)."]}}